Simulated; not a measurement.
{"formula": "ScZrMoO6", "space_group": "P4_2nm", "property": "dielectric response", "method": {"name": "r²SCAN+U (U = 2.7 eV on Mo) finite displacements for the vibrations and the Born charges, by forces and Berry phases, and HSE06 perturbation theory for the electronic permittivity, at 0 K, in its magnetic order and averaged over that order's domains", "program": "dft", "known_error": "In our tests of this method on magnetic insulators in which HSE06 gave a value, most of them with a U, the electronic permittivity was typically 5% from the measured one (12 crystals, whose mean errors reached 10%), and the static one typically 7% (15, many measured at room temperature, whose mean errors reached 21%), but no tested crystal had a moment on a 4d or 5d metal."}, "notes": ["The indices and the reflectance, at normal incidence, hold well below the gap and above the vibrations, and the polarisability is by Clausius and Mossotti's relation. A single permittivity is a mean over directions, and the single index and the reflectance follow from the mean electronic permittivity. The principal indices are listed lowest first, and the birefringence is their spread.", "Tensors have x along a and y in the plane of a and b, and a Born tensor is that of the atom at its site's listed position, with a row for each direction of the field. An element's sites are numbered in the structure's order.", "The listed frequencies are harmonic, at Γ and transverse, with each degenerate set given once. Stability away from Γ wasn't calculated.", "The static permittivity is for a cell that keeps its shape, so it leaves out any part from a piezoelectric strain.", "The remaining notes are on the crystal's structure and ground state.", "The gap in r²SCAN+U may be too narrow, but a U on Mo or W can also open a gap in a crystal that is really a metal.", "r²SCAN+U can choose the wrong magnetic order, or give one to a crystal that really has none.", "A U can give moments to a compound with one d electron that really has none, as it does the metal SrVO₃, and VO₂, whose ions really pair."], "caution": "Some of these results are doubtful; see the notes after them.", "values": {"static_permittivity": 77.7, "electronic_permittivity": 5.06, "ionic_permittivity": 72.6, "refractive_index": 2.25, "principal_refractive_indices": [2.23, 2.23, 2.29], "birefringence": 0.06, "reflectance_below_the_gap": 0.148, "electronic_polarisability_Å3_per_formula_unit": 14.9, "static_permittivity_tensor": [[98.5, 0, 0], [0, 98.5, 0], [0, 0, 36.2]], "electronic_permittivity_tensor": [[4.97, 0, 0], [0, 4.97, 0], [0, 0, 5.24]], "born_charges_e": [{"site": "Sc", "mean": 4.53, "tensor": [[4.5, -0.44, 0], [-0.44, 4.5, 0], [0, 0, 4.58]]}, {"site": "Zr", "mean": 6.15, "tensor": [[6.03, -0.61, 0], [-0.61, 6.03, 0], [0, 0, 6.4]]}, {"site": "Mo", "mean": 6.99, "tensor": [[6.79, -1.49, 0], [-1.49, 6.79, 0], [0, 0, 7.39]]}, {"site": "O1", "mean": -2.91, "tensor": [[-2.84, -1.47, -0.51], [-1.47, -2.84, -0.51], [-0.64, -0.64, -3.05]]}, {"site": "O2", "mean": -2.85, "tensor": [[-2.49, -1.14, 0.25], [-1.14, -2.49, 0.25], [0.37, 0.37, -3.59]]}, {"site": "O3", "mean": -3.07, "tensor": [[-3.33, -2.07, 0.27], [-2.07, -3.33, 0.27], [0.22, 0.22, -2.54]]}], "infrared_active_frequencies_cm-1": [65, 124, 150, 237, 249, 259, 277, 290, 295, 333, 343, 393, 400, 436, 462, 474, 498, 519, 537, 585, 687, 771], "permittivity_that_each_adds": [34.3, 7.59, 12.3, 0.74, 6.07, 2.07, 0.81, 3.55, 0.05, 0.41, 0.6, 0.09, 0.41, 0.09, 2.51, 0.16, 0.11, 0.68, 0.03, 0.01, 0.0, 0.0], "other_optical_frequencies_cm-1": [124, 126, 200, 208, 256, 301, 316, 359, 394, 420, 543, 555, 680, 689, 805], "highest_polar_longitudinal_frequency_cm-1": 808}, "structure": {"cell": {"a": 4.751, "c": 9.599}, "sites": [["Sc", "2a", 0, 0, 0], ["Zr", "2a", 0, 0, 0.3408], ["Mo", "2a", 0, 0, 0.6703], ["O", "4c", 0.1926, 0.1926, 0.8297], ["O", "4c", 0.1921, 0.1921, 0.509], ["O", "4c", 0.2143, 0.2143, 0.1713]], "relaxed_in": "r²SCAN+U (U = 2.7 eV on Mo)", "starting_structure": "a calculated one from the Alexandria database"}, "ground_state": {"method": "r²SCAN+U", "program": "dft", "energy_above_hull_meV_per_atom": 57, "magnetic_order": "antiferromagnetic"}, "notes_on_the_results": {"notes": ["Those differ slightly, which adds to the error of any difference between the runs, and can by itself fail a check.", "Perturbation theory here doesn't take r²SCAN with spin, so the electronic permittivity is HSE06's, on the same structure. The field's k-mesh was a little too coarse. So HSE06's response is corrected by half of the change that PBEsol+U shows from that mesh to a converged one, since HSE06's electronic permittivity changed by about that share in our tests. Uncorrected, the mean electronic permittivity is 5.01.", "Of the 72.6 that the ions add to the mean permittivity, 34.3 comes from the vibration at 65 cm⁻¹ (kinetic energy 66% Zr, 22% Mo and 12% O), 12.3 from that at 150 cm⁻¹ (54% O, 28% Mo and 15% Zr) and 7.59 from that at 124 cm⁻¹ (59% Sc, 14% Mo, 14% O and 13% Zr). The polar vibrations' mean frequency, weighted by what each adds and taken over inverse squares, is 87 cm⁻¹.", "The lowest optical vibration's kinetic energy is 66% Zr, 22% Mo and 12% O, and the highest one's 99% O.", "For comparison, the crystal was relaxed again and calculated wholly in PBEsol, with a U of 4.38 eV on Mo. Its volume there is 1.0% smaller. Its gap on the k-mesh is then 1.69 eV. That gives a mean electronic permittivity of 6.00 and a static one of 78.4, with the lowest vibration at 65 cm⁻¹. That relaxation, and any run in PBEsol with phonons or Berry phases, count in this record's times, but not in its values."]}, "run_times": {"this_property": ["r²SCAN+U finite-difference Γ-point phonons with their ground state (36 atoms, 32 k-points, spin-polarised): 34 min on 16 vCPUs (Intel Xeon).", "r²SCAN+U single point with Berry-phase polarisation, 55 runs (36 atoms, 54 k-points, spin-polarised): 33 s to 1.8 min each on 16 vCPUs, summing to 59 min.", "HSE06 single point (36 atoms, 12 k-points, spin-polarised): 8.0 min on 16 vCPUs (Intel Xeon).", "HSE06 DFPT permittivity and Born charges with their ground state (36 atoms, 12 k-points, spin-polarised): 1.7 h on 32 vCPUs (Intel Xeon).", "PBEsol+U single point, 2 runs (36 atoms, 24 k-points, spin-polarised): 34 to 37 s each on 4 vCPUs (AMD EPYC).", "PBEsol+U single point, 2 runs (36 atoms, 90 k-points, spin-polarised): 27 to 39 s each on 16 vCPUs.", "PBEsol+U search for the lowest filling of the orbitals (36 atoms, 12 k-points, spin-polarised, light settings): 2.9 min on 4 vCPUs (AMD EPYC).", "PBEsol+U single point with band energies, 6 runs (36 atoms, 90 k-points, spin-polarised): from 26 s (bands at 24 k-points) to 93 s (bands at 75 k-points) on 16 vCPUs, summing to 5.3 min.", "PBEsol+U DFPT permittivity and Born charges with their ground state (36 atoms, 12 k-points, spin-polarised): 4.0 min on 16 vCPUs (Intel Xeon).", "PBEsol+U DFPT permittivity and Born charges with their ground state (36 atoms, 32 k-points, further k-points of its own for the field's response, spin-polarised): 70 s on 16 vCPUs (Intel Xeon).", "PBEsol+U relaxation (36 atoms, 24 k-points, spin-polarised, 6 steps): 27 s on 16 vCPUs (AMD EPYC).", "PBEsol+U DFPT Γ-point phonons, permittivity and Born charges with their ground state (36 atoms, 32 k-points, further k-points of its own for the field's response, spin-polarised): 4.6 min on 16 vCPUs (Intel Xeon).", "Together these used 87 vCPU-hours."]}}